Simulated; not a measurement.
{"formula": "LiSn(PO4)(OH)", "space_group": "P-1", "property": "refractive index and optical absorption", "method": {"name": "r²SCAN by independent particles, moved to HSE06's gap, without excitons, local fields, phonons or spin–orbit coupling", "program": "dft", "known_error": "In our tests on 54 crystals with direct gaps over 1.2 eV, it missed the refractive index measured below the gap by 3% on average, while Abbe numbers were about a quarter too high, and absorption near the edge was often only half the measured."}, "notes": ["The onsets share the error of HSE06's gap. In our tests on 31 oxides and halides of Zn, Cd, Ga, In, Ge, Sn or Sb, HSE06's gap was nearly always narrower than the measured one, by 0.55 eV on average.", "Coordinates of k are in the reciprocal axes of the conventional cell.", "The remaining notes are on the crystal's structure and ground state.", "The gap in r²SCAN is typically 20 to 30% too narrow, by our tests."], "values": {"refractive_index_at_long_wavelengths": 1.75, "electronic_permittivity": 3.06, "refractive_index_at_589_nm": 1.79, "refractive_index_at_589_nm_by_polarisation": {"at 42° from a": 1.76, "at 22° from c": 1.78, "at 52° from a": 1.82}, "birefringence_at_long_wavelengths": 0.039, "birefringence_at_589_nm": 0.054, "abbe_number": 27, "onset_of_direct_absorption_at_1_per_μm_eV": 4.17, "onset_above_band_gap_eV": 0.24, "onset_of_direct_absorption_at_10_per_μm_eV": 4.23, "direct_absorption_at_589_nm_per_μm": 0, "efficiency_of_an_ideal_solar_cell_0.5_μm_thick_by_direct_absorption_percent": 0.0}, "structure": {"cell": {"a": 5.076, "b": 5.792, "c": 8.192, "alpha": 109.54, "beta": 104, "gamma": 96.96}, "sites": [["Li", "2i", 0.0958, 0.4472, 0.8437], ["Sn", "1a", 0, 0, 0], ["Sn", "1h", 0.5, 0.5, 0.5], ["H", "2i", 0.0791, 0.7514, 0.711], ["P", "2i", 0.445, 0.1442, 0.7906], ["O", "2i", 0.0614, 0.299, 0.234], ["O", "2i", 0.2284, 0.7835, 0.1229], ["O", "2i", 0.3243, 0.1909, 0.9555], ["O", "2i", 0.3501, 0.8708, 0.6623], ["O", "2i", 0.3499, 0.3279, 0.7057]], "relaxed_in": "r²SCAN", "starting_structure": "a calculated one from the Materials Project"}, "ground_state": {"method": "r²SCAN", "program": "dft", "energy_above_hull_meV_per_atom": 72, "magnetic_order": "none"}, "notes_on_the_results": {"notes": ["Every transition is moved up by 0.83 eV, which makes the least direct gap 4.17 eV, as in HSE06. The band gap in HSE06 is 3.93 eV, and without phonons nothing is absorbed between the two.", "The transition across r²SCAN's least direct gap, at a point near k = (0.24, 0.34, −0.17), is weak: its Kane energy 2|p|²/m is 0.78 eV, as a mean over polarisations. The first transition at that point whose mean Kane energy is 1 eV or more lies 1.53 eV higher. But absorption is strong just above that gap, so the transition across the least direct gap doesn't describe the edge.", "Some polarisation reaches 1 per μm at 4.17 eV, and at 4.25 eV all of them do, a spread of 0.08 eV. The first polarisation lies at 44° from a and the last at 34° from c, 87° apart.", "Up to 11 eV, the mean ε₂, smoothed by 0.1 eV, has 5 peaks, of which the lowest in energy and the most prominent are 2.1 at 4.4 eV, 1.9 at 6.0 eV, 2.2 at 7.3 eV and 2.1 at 9.5 eV."]}, "run_times": {"this_property": ["HSE06 single point with band energies (18 atoms, 30 k-points, bands at 8 k-points): 20 s on 16 vCPUs (Intel Xeon).", "r²SCAN single point with independent-particle optics (18 atoms, 84 k-points, 102 bands, k·p interpolation between the k-points): 41 s on 16 vCPUs (Intel Xeon).", "r²SCAN single point with independent-particle optics (18 atoms, 84 k-points, 1 k-point for the optics, 28 empty bands): 10 s on 16 vCPUs (Intel Xeon).", "Together these used 19 vCPU-minutes."]}}